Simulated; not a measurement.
{"formula": "MgFe3B4", "space_group": "Cmcm", "property": "magnetic ground state among collinear orders", "method": {"name": "r²SCAN", "program": "dft", "known_error": "On metals of V to Ni other than oxides and halides in our tests, it told rightly whether a magnet has a net moment or is an antiferromagnet in 82 of 96, made strong magnets' net moments 14% too large on average, and gave moments to 13 of 22 that have no magnetic order. Its competing phases and elements may have used any of our builds. Put on one zero, their energies agreed within 0.13 meV per atom in nine of ten, but about one magnetic run in fifty ended in another state."}, "notes": ["The moments are spins alone, and a site's is that within a sphere whose radius is about 0.4 of its atom's shortest bond.", "A label such as Fe1 counts that element's sites, in the structure's order.", "Moments that are too large can reverse the polarisation's sign, as they do in iron.", "r²SCAN puts the magnetic metals Cr, Fe and Co too low in energy beside many of their compounds, so one that has been made can seem unstable, most of all where that element is among its competing phases.", "In our tests r²SCAN made most magnetic metals' net moments too large, a few by over half. A weak moment can be several times too large, and even a large one may not be real."], "caution": "Some of these results are doubtful; see the notes after them.", "values": {"magnetic_order": "ferrimagnetic", "kind_of_order_is_decided_in_this_method": false, "net_moment_μB_per_formula_unit": 1.26, "magnetisation_T": 0.21, "site_moments_μB": {"Fe1": [-0.3, -1.45], "Fe2": [1.27, 1.13], "B1": -0.06, "B3": -0.05}, "spin_polarisation_at_fermi_level_percent": -26, "list_of_orders": [{"order": "parallel spins (0.2 to 1.2 μB on Fe)", "energy_meV_per_magnetic_atom": 0}, {"order": "the ground state's order (spins opposed in none of the Fe2–Fe2 pairs at 2.55 Å, none at 2.59 Å, all of the Fe1–Fe2 pairs at 2.69 Å, all at 3.65 Å and none of the Fe1–Fe1 pairs at 4.50 Å)", "energy_meV_per_magnetic_atom": 1.2}, {"order": "spins opposed in all of the Fe2–Fe2 pairs at 2.55 Å, none at 2.59 Å, half of the Fe1–Fe2 pairs at 2.69 Å and half at 3.65 Å (1.0 to 1.3 μB on only 5/6 of the Fe)", "energy_meV_per_magnetic_atom": 8.9}]}, "structure": {"cell": {"a": 2.832, "b": 10.991, "c": 9.019}, "sites": [["Mg", "4a", 0, 0, 0], ["Fe", "4c", 0, 0.4918, 0.25], ["Fe", "8f", 0, 0.2927, 0.6083], ["B", "4c", 0, 0.1309, 0.25], ["B", "4c", 0, 0.8567, 0.25], ["B", "8f", 0, 0.3404, 0.1148]], "relaxed_in": "r²SCAN", "starting_structure": "a guess, made by putting other elements into another crystal's structure, and relaxing or resizing it with learned potentials"}, "ground_state": {"method": "r²SCAN", "program": "dft", "energy_above_hull_meV_per_atom": 155}, "notes_on_the_results": {"notes": ["By their coarse meshes of k-points, the list's energies can be several meV off.", "The polarisation is averaged over about 0.1 eV, and is negative since it favours the minority spin.", "The magnetic order is undecided, since the lowest states are too close to rank with confidence. One of them has opposed spins and no net moment, and the values are for another. Spins are parallel out to 2.59 Å, and opposed in all of the Fe1–Fe2 pairs at 2.69 Å and in none of the Fe1–Fe1 pairs at 2.83 Å. That leaves out the Fe atoms with smaller moments.", "This is the lowest state found from 30 collinear starts. The list's distances and energies, per magnetic atom, are from rougher runs with fewer k-points, on the structure relaxed from parallel spins. With the two compared states relaxed and with the full k-points, this state lies 4.1 meV per magnetic atom below parallel spins. The list leaves out further states, from +14.2 up. The atoms that count as magnetic here are 5/6 of the Fe.", "In its magnetic order, a distortion shifts atoms by up to 0.04 Å, which is averaged out in the structure that is given."]}}